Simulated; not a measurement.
{"formula": "Er3BeCrS7", "space_group": "P6_3", "property": "lattice thermal conductivity", "of": {"temperature_K": 300}, "method": {"name": "the phonons' Boltzmann equation with three-phonon, four-phonon and isotope scattering but none by spins, and wave-like tunnelling between branches, on forces from r²SCAN", "program": "Our DFT code, phono3py 4.13 and FourPhonon 1.3, with our own scripts for the force constants", "known_error": "In our test of r²SCAN near 300 K on 44 crystals that are bonded in three dimensions, it lay typically 13% above single crystals' measured values and 50% above polycrystals', and one in ten was off by a factor of 2. None of those was a metal or a magnet, or held hydrogen."}, "notes": ["The crystal is taken as perfectly ordered, and any mixing of its elements on one kind of site, as in a solid solution, would usually lower the conductivity, and greatly if their masses differ widely.", "The conductivity is a mean over directions, for the perfect lattice as it is at 0 K, whether or not that survives to this temperature.", "The force constants were fitted to the forces in 58 randomly displaced supercells, with Born charges found by perturbation theory in our DFT code with PBEsol+U, on the crystal as relaxed in that, with a U of 2.8 eV on Cr.", "The forces are those of the antiferromagnetic state that was calculated, at 0 K. Heat that the spins carry is left out, and so is their scattering of phonons. That scattering would lower the lattice's part, above all where the spins are disordered. In our test at 300 K, MnF₂, MnO and MnTe, and NiO and Fe₂O₃ with a U, came out at 0.7 to 1.4 times their measured conductivities, but Cr₂O₃ at 3.4 times.", "The strongest bonds set the cubic forces' share, which says little of a loosely held atom.", "The carriers' medians are weighted by the heat that each mode carries, and that of the free path needn't be the product of the other two. These medians follow whichever modes still carry the heat, so more scattering can raise them.", "The carriers' speed along a direction is only its part that way, and the figures that name no direction are of the mean.", "Branches are counted from the lowest at each wavevector.", "The phonons' mesh has 225 wavevectors, and a listed mode's share of the heat is that of all its equivalent wavevectors together. The modes nearest Γ also stand for the longer waves that the mesh misses, so their shares, and those of the lowest frequencies, depend on the mesh.", "Tunnelling between branches is in the conductivity, and is left out of the shares of the heat and of the medians.", "The 4f levels of Er, which scatter phonons and hold heat in a real crystal, are left out.", "The heat capacity and the diffusivity too are the vibrations' alone.", "Wavevectors q are in the reciprocal axes of the conventional cell.", "Our tests of these vibrations against measurement had no crystal with a partly filled 4f shell in the core.", "The remaining notes are on the crystal's structure and ground state.", "Er is calculated as trivalent, with its 4f electrons held in the core, so their moment and levels are left out. Its PAW file is pslibrary's, regenerated with an added f projector that was set by agreement with VASP.", "r²SCAN can choose the wrong magnetic order, or give one to a crystal that really has none."], "caution": "The crystal's structure or ground state is in some doubt; see the notes after the results.", "values": {"conductivity_W_per_m_K": 1.7, "conductivity_by_axis_W_per_m_K": {"a": 1.2, "b": 1.2, "c": 2.7}, "isotopically_pure_conductivity_W_per_m_K": 1.7, "conductivity_in_100_nm_grains_W_per_m_K": 1.3, "conductivity_by_axis_within_one_100_nm_grain_W_per_m_K": {"a": 0.9, "b": 0.9, "c": 2.0}, "frequency_below_which_heat_is_carried_in_100_nm_grains_cm-1": {"50%": 44, "90%": 199}, "percent_of_heat_by_the_lowest_three_branches_in_100_nm_grains": 63, "lattice_thermal_diffusivity_mm2_per_s": 0.91, "isochoric_heat_capacity_MJ_per_m3_K": 1.88, "heat_carriers": {"median_free_path_nm": 28, "median_speed_km_per_s": 2.4, "median_lifetime_ps": 10, "percent_of_heat_capacity_that_carries_half_the_heat": 0.46}, "heat_carriers_along_the_best_direction": {"median_speed_km_per_s": 2.0, "median_lifetime_ps": 10, "percent_of_heat_capacity_that_carries_half_the_heat": 0.43}, "heat_carriers_along_the_worst_direction": {"median_speed_km_per_s": 1.6, "median_lifetime_ps": 11, "percent_of_heat_capacity_that_carries_half_the_heat": 0.22}, "frequency_below_which_heat_is_carried_cm-1": {"50%": 38, "90%": 167}, "percent_of_heat_by_frequency_cm-1": {"0 to 50": 68, "50 to 100": 15, "100 to 150": 5, "150 to 200": 5, "200 to 250": 2, "250 to 300": 2, "over 300": 3}, "percent_of_heat_by_branch": {"1": 26, "2": 25, "3": 22, "4": 2, "5": 1, "6": 1, "7 to 72": 23}, "modes_that_carry_the_most_heat": [{"branch": 3, "at": "q = (0, 0, 1/9)", "equivalent_wavevectors": 2, "frequency_cm-1": 30, "speed_km_per_s": 4.7, "lifetime_ps": 62, "percent_of_heat": 10.7}, {"branch": 1, "at": "q = (1/5, 0, 1/9)", "equivalent_wavevectors": 12, "frequency_cm-1": 26, "speed_km_per_s": 2.4, "lifetime_ps": 23, "percent_of_heat": 6.5}, {"branch": 2, "at": "q = (1/5, 0, 0)", "equivalent_wavevectors": 6, "frequency_cm-1": 23, "speed_km_per_s": 2.8, "lifetime_ps": 27, "percent_of_heat": 6.3}, {"branch": 1, "at": "q = (1/5, 0, 0)", "equivalent_wavevectors": 6, "frequency_cm-1": 21, "speed_km_per_s": 2.5, "lifetime_ps": 32, "percent_of_heat": 6.1}, {"branch": 3, "at": "q = (1/5, 0, 1/9)", "equivalent_wavevectors": 12, "frequency_cm-1": 44, "speed_km_per_s": 3.5, "lifetime_ps": 9.3, "percent_of_heat": 5.7}, {"branch": 2, "at": "q = (1/5, 0, 1/9)", "equivalent_wavevectors": 12, "frequency_cm-1": 27, "speed_km_per_s": 2.5, "lifetime_ps": 19, "percent_of_heat": 5.7}, {"branch": 3, "at": "q = (1/5, 0, 0)", "equivalent_wavevectors": 6, "frequency_cm-1": 33, "speed_km_per_s": 3.4, "lifetime_ps": 9.9, "percent_of_heat": 3.6}, {"branch": 2, "at": "q = (0, 0, 1/9)", "equivalent_wavevectors": 2, "frequency_cm-1": 18, "speed_km_per_s": 2.7, "lifetime_ps": 42, "percent_of_heat": 2.5}], "heat_capacity_weighted_anharmonic_linewidth_percent_of_frequency": 1.8, "cubic_forces_at_classical_thermal_displacements_percent_of_harmonic": 17, "four_phonon_percent_of_heat_carrying_phonons_scattering": 7, "tunnelling_percent_of_conductivity": 13}, "structure": {"cell": {"a": 9.484, "c": 5.999}, "sites": [["Er", "6c", 0.1549, 0.3958, 0], ["Be", "2b", "1/3", "2/3", 0.4129], ["Cr", "2a", 0, 0, 0.3344], ["S", "2b", "1/3", "2/3", 0.764], ["S", "6c", 0.099, 0.2291, 0.5907], ["S", "6c", 0.0999, 0.5791, 0.2767]], "relaxed_in": "r²SCAN", "starting_structure": "a calculated one from the Materials Project"}, "ground_state": {"method": "r²SCAN", "program": "our DFT code", "energy_above_hull_meV_per_atom": 55, "magnetic_order_without_4f_moments": "antiferromagnetic"}, "notes_on_the_results": {"notes": ["The conductivity would be 7% higher without four-phonon scattering, and unchanged in the relaxation-time approximation.", "Our own correction for the longest sound waves, which phono3py's mesh samples poorly, gives 16% of the conductivity.", "The grains' walls are taken to scatter every phonon. The conductivity in grains includes 0.22 W/(m K) of tunnelling, which was calculated again with the walls' scattering added to the modes' widths. The values by axis within one grain include tunnelling.", "Tunnelling isn't calculated again for the mean values without four-phonon scattering and with one isotope of each element, but is held at 0.22 W/(m K).", "By the fitted force constants, the lowest optical mode at Γ is 56 cm⁻¹, moving the atoms mostly perpendicular to c, with 91% of its kinetic energy on Er; and the lowest mode of the waves that double the cell, at M, is 43 cm⁻¹, moving the atoms mostly perpendicular to c, with 80% of its kinetic energy on Er and 16% on S. A mode can be low because its atoms are heavy, so these shares needn't show which atom is held most loosely.", "A separate calculation of its harmonic spectrum, by frozen waves, found no imaginary mode at its own wavevectors.", "The remaining notes are on the crystal's structure and ground state.", "Without a U, the gap in r²SCAN of a compound with moments on an open d shell can be several times too narrow."]}, "run_times": {"this_property": ["Drawing of randomly displaced supercells: 2 s on 4 vCPUs (AMD EPYC).", "Our DFT code, r²SCAN single point, 62 runs (spin-polarised): from 22 s (96 atoms, 4 k-points) to 2.3 min (120 atoms, 12 k-points) on 16 vCPUs, summing to 50 min.", "Our DFT code, PBEsol+U single point (24 atoms, 36 k-points, spin-polarised): 67 s on 4 vCPUs (AMD EPYC).", "Our DFT code, PBEsol+U single point (24 atoms, 112 k-points, spin-polarised): 30 s on 16 vCPUs (AMD EPYC).", "Our DFT code, PBEsol+U relaxation (24 atoms, 36 k-points, spin-polarised, 8 steps): 2.1 min on 16 vCPUs (AMD EPYC).", "Our DFT code, PBEsol+U single point with band energies, 3 runs (24 atoms, 112 k-points, spin-polarised): from 36 s (bands at 9 k-points) to 75 s (bands at 59 k-points) on 16 vCPUs (AMD EPYC), summing to 2.5 min.", "Our DFT code, PBEsol+U DFPT permittivity and Born charges with their ground state (24 atoms, 96 k-points, 288-point k-mesh for the field's response in a reduced basis, spin-polarised): 14 min on 32 vCPUs (AMD EPYC).", "phono3py and FourPhonon, phonon Boltzmann transport with three-phonon scattering and randomly sampled four-phonon processes, after a fit of force constants to given forces (24 atoms, 225 three-phonon q-points): 3.1 min on 16 vCPUs (Intel Xeon).", "Together these used 23 vCPU-hours."]}}